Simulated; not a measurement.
{"formula": "YbPuRu2", "space_group": "R-3m", "property": "orbital make-up of the electronic states", "method": {"name": "r²SCAN, with Löwdin's projections of the states", "program": "our DFT code", "known_error": "In our tests on 61 crystals, our DFT code and VASP agreed within 0.05 eV on a centre and 1 point on a share nine times in ten, but another choice of orbitals often changes a share by 10 to 60% of itself, and typically moves a centre by 0.1 eV, or by 0.3 for an early metal's d and 0.7 for a metal's p."}, "notes": ["Our DFT code projects the states on free atoms' orbitals, made orthogonal by Löwdin's method, and our own script averages over energy, so counts and shares are approximate.", "A shell's centre is the mean energy of the middle 80% of its filled states, over all its element's atoms, and its marks are the means around their 10% and 90% points. Its count includes its share of the bonds, so a formally empty shell has one too.", "Energies are from the Fermi level, and states are counted down to −12 eV, or −17 for Yb 5d and Pu 6d. A shell may have gaps between its marks, so its centre is a mean and needn't be a level. Weight in a distant band can pull a mark far out, and the centre too.", "In reality the 5f states of Pu are much changed by spin–orbit coupling and by correlation, which are left out, so their figures are only a rough guide.", "Densities of states are of both spins, and are converged to about 5%, except beside narrow peaks and in dips. Those at the Fermi level are averaged over about 0.1 eV, so beside a steep edge they take in its tail.", "The rest of the states lies in shells that aren't named, such as most elements' outer s, or in no orbital, as between the atoms. Most metals' empty p shells aren't projected on, so their neighbours' counts and shares take in part of that weight.", "The d shells of Yb and Pu are wide enough to take in part of the neighbours' states, so their weight in the filled states and at the Fermi level can be too high.", "These states are calculated without spin–orbit coupling, which would split Yb 4f.", "The remaining notes are on the crystal's structure and ground state.", "r²SCAN binds trivalent Yb too weakly, by about 0.6 eV for each Yb atom beyond its usual error, and divalent YbCl₂ by 0.4, in our tests against measurement. It also puts Yb's filled 4f levels too high, which narrows the gap of a compound of divalent Yb or closes it.", "A partly filled 5f shell has several states in r²SCAN, and a calculation can end in one that is up to 0.1 eV per atom above the lowest, with another gap and another ranking of the magnetic orders. In our tests, r²SCAN's volumes for metals with moments on plutonium ran from 6% too small to 10% too large.", "The ground state's moments on plutonium are the spins alone, without the orbital moments that spin–orbit coupling brings. The real moments on plutonium, and their order, may be quite different, and in many such metals they vanish.", "Spin–orbit coupling, which is left out, splits the 5f bands of plutonium, and DFT can miss strong correlation in them, so the real states at the Fermi level may be quite different.", "r²SCAN can give a metal moments that are too large, or that the real one lacks, and can choose the wrong order."], "values": {"filled_shells": {"Yb 5d": {"electrons_per_atom": 1.7, "centre_eV": -2.35, "lower_mark_eV": -3.8, "upper_mark_eV": -0.6}, "Yb 4f": {"electrons_per_atom": 13.5, "centre_eV": -0.82, "lower_mark_eV": -1.4, "upper_mark_eV": -0.4}, "Pu 6d": {"electrons_per_atom": 2.6, "centre_eV": -2.8, "lower_mark_eV": -4.0, "upper_mark_eV": -0.9}, "Pu 5f": {"electrons_per_atom": 5.3, "centre_eV": -1.39, "lower_mark_eV": -2.8, "upper_mark_eV": -0.4}, "Ru 4d": {"electrons_per_atom": 7.2, "centre_eV": -2.4, "lower_mark_eV": -3.7, "upper_mark_eV": -0.8}}, "states_at_the_fermi_level_per_eV_per_atom": 1.17, "mean_states_per_eV_per_atom_in_ranges_from_the_fermi_level": {"−1.5 to 0 eV": 3.35, "−0.3 to 0 eV": 1.35, "0 to 0.3 eV": 1.11, "0 to 1.5 eV": 1.01}, "shares_at_the_fermi_level_percent": {"Yb 4f": 38, "Ru 4d": 24, "Pu 5f": 20, "Yb 5d": 6, "Pu 6d": 6, "the rest": 6}, "states_at_the_fermi_level_per_eV_per_atom_of_its_element": {"Yb 5d": 0.29, "Yb 4f": 1.76, "Pu 6d": 0.28, "Pu 5f": 0.94, "Ru 4d": 0.56}}, "structure": {"cell": {"a": 5.014, "c": 10.705}, "sites": [["Yb", "3a", 0, 0, 0], ["Pu", "3b", 0, 0, 0.5], ["Ru", "6c", 0, 0, 0.2755]], "relaxed_in": "r²SCAN", "starting_structure": "a calculated one from the Alexandria database"}, "ground_state": {"method": "r²SCAN", "program": "our DFT code", "energy_above_hull_meV_per_atom": 0, "magnetic_order": "ferrimagnetic"}, "notes_on_the_results": {"notes": ["Within 1.5 eV of the Fermi level the density of states, per eV and atom and averaged over about 0.1 eV, is highest (6.97) at −0.90 eV. It stays above half of that from −1.13 to −0.43 eV. Within 1.5 eV of the Fermi level it is lowest (0.61) at +1.40 eV."]}, "run_times": {"this_property": ["Our DFT code, r²SCAN single point with density of states (4 atoms, 9×9×9 k-mesh, 16×16×16 k-mesh for the density of states, spin-polarised): 66 s on 16 vCPUs (AMD EPYC)."]}}